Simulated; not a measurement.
{"formula": "Ca3Y3AgS8", "space_group": "R-3m", "property": "spin–orbit splittings at the band edges", "method": {"name": "r²SCAN with spin–orbit coupling", "program": "dft", "known_error": "In our tests on 11 semiconductors with no atom heavier than tellurium, r²SCAN's split-off energies were typically 5% under the measured ones (in Carrier and Wei, arXiv:cond-mat/0403409), while its gaps are usually too narrow, and its spin splittings have had only one test against measurement (Sakano et al., arXiv:1205.3005)."}, "notes": ["The bands, and so the gap, were made self-consistent with spin–orbit coupling, with no atom moved.", "The crystal has an inversion, which with time reversal keeps every level twofold, so no band's spins are split.", "Coordinates of k are in the reciprocal axes of the conventional cell.", "The remaining notes are on the crystal's structure and ground state.", "r²SCAN puts Cu's and Ag's filled d levels too high, so such a compound's gap is typically 0.6 to 1.1 eV too narrow, and can close."], "structure": {"cell": {"a": 7.891, "c": 19.475}, "sites": [["Ag", "3a", 0, 0, 0], ["Ca", "9d", 0.5, 0, 0.5], ["Y", "9e", 0.5, 0, 0], ["S", "6c", 0, 0, 0.2522], ["S", "18h", 0.1624, 0.8376, 0.5864]], "relaxed_in": "r²SCAN", "starting_structure": "a calculated one from the Alexandria database"}, "values": {"r²SCAN_gap_without_the_coupling_eV": 0.47, "r²SCAN_gap_with_the_coupling_eV": 0.46, "valence_top_at": "zone-boundary point k = (0, 0.5, 1)", "conduction_bottom_at": "Γ", "valence_spin_splitting_meV": 0, "valence_spin_splitting_coefficient_α_eV_Å": 0, "conduction_spin_splitting_meV": 0, "conduction_spin_splitting_coefficient_α_eV_Å": 0}, "ground_state": {"method": "r²SCAN", "program": "dft", "energy_above_hull_meV_per_atom": 98, "magnetic_order": "none"}, "notes_on_the_results": {"notes": ["Without the coupling, the conduction edge at Γ has three levels within 11 meV. With it, the second pair of levels there lies 7.2 meV higher than the first, and the third 20 meV higher. The closest fit to one threefold level has a split-off energy of 14 meV. That doesn't count as a value, since unrelated levels can fit so small an energy by chance.", "Without the coupling, the valence edge isn't a threefold level that lies clear of the other bands, so it gets no split-off energy."]}, "run_times": {"this_property": ["r²SCAN+SOC single point with band energies (15 atoms, 50 k-points, with a search for the band edges over many further k-points): 18 s on 16 vCPUs (AMD EPYC)."]}}